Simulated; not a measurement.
{"formula": "Sc2Pt4Ga3", "space_group": "C2/m", "property": "plasma frequency and Fermi velocity", "method": {"name": "r²SCAN", "program": "The DFT code and BoltzTraP2 26.3.1", "known_error": "In our tests on 28 metals, its plasma frequencies missed the measured ones by 13% in the median and were mostly too high, most of all in the magnets Fe and FeSn, at 1.7 and 2.6 times the measured."}, "notes": ["BoltzTraP2 interpolated the bands from 1063 irreducible k-points. The sums over the Fermi surface are at 300 K, without spin–orbit coupling. The plasma frequency is Drude's, unscreened. All electrons are taken to have one mean free path λ, which isn't calculated. Correlations that make electrons heavier are left out."], "structure": {"cell": {"a": 8.124, "b": 4.373, "c": 8.816, "beta": 103.19}, "sites": [["Sc", "4i", 0.429, 0, 0.2143], ["Pt", "4i", 0.1272, 0, 0.3043], ["Pt", "4i", 0.2757, 0, 0.8956], ["Ga", "2a", 0, 0, 0], ["Ga", "4i", 0.1849, 0, 0.5912]], "relaxed_in": "r²SCAN", "starting_structure": "a calculated one from the Alexandria database"}, "values": {"plasma_frequency_eV": 3.63, "rms_fermi_velocity_1e5_m_per_s": 5.85, "resistivity_times_mean_free_path_1e-16_ohm_m2": 22.6, "lowest_plasma_frequency_eV": 2.96, "highest_plasma_frequency_eV": 4.59, "resistivity_times_mean_free_path_along_best_axis_1e-16_ohm_m2": 15.4, "resistivity_times_mean_free_path_along_worst_axis_1e-16_ohm_m2": 31.4}, "ground_state": {"method": "r²SCAN", "program": "dft", "energy_above_hull_meV_per_atom": 96, "magnetic_order": "none"}, "notes_on_the_results": {"notes": ["The plasma frequency is 4.59 eV at 7° from [101], 3.11 at 3° from [10−1] and 2.96 along b, with a root mean square of 3.63. On their own k-mesh, these sums have 0.25 states per eV and atom at the Fermi level.", "The resistivity times λ is 15.4 × 10⁻¹⁶ Ω m² at 6° from [101], 27.9 along [10−1] and 31.4 along b, with a harmonic mean of 22.6."]}, "run_times": {"this_property": ["r²SCAN single point with band energies, 5 runs (9 atoms, 300 k-points): from 10 s (bands at 414 k-points) to 29 s (bands at 1,063 k-points) on 16 vCPUs, summing to 92 s.", "BoltzTraP2, band interpolation and Boltzmann transport, 3 runs (9 atoms, 5 bands): from 5 s (148 irreducible k-points) to 8 s (1,063 irreducible k-points) on 4 vCPUs (AMD EPYC), summing to 18 s.", "Together these used 26 vCPU-minutes."]}}